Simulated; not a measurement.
{"property": "core-level binding energies and their shifts (XPS)", "surface": "α-cristobalite SiO₂(101) with 4.9 F per nm²", "species": "AlCl3 (aluminium trichloride), adsorbed whole. Its Al is bonded to 1 F of the surface.", "structure_from": "r²SCAN+rVV10 in our DFT code relaxed it, after a search with a learned potential. It's the lowest structure found in which the adsorbate stays whole, and its reactions, which may lead lower, weren't searched for. In that functional it lies at -0.73 eV from the clean slab and the free adsorbate.", "series": ["Core levels after adsorption of the methylaluminium chlorides on α-cristobalite SiO₂(101) with 4.9 F per nm², changing the number of Cl", "Core levels after adsorption of compounds of Al on α-cristobalite SiO₂(101) with 4.9 F per nm², changing the ligands", "Core levels after adsorption of AlCl3 on fluorinated crystalline oxides, changing the oxide", "Core levels after adsorption of AlCl3 on fluorinated SiO₂, changing its form and face", "Core levels after adsorption of AlCl3 on α-cristobalite SiO₂(101), changing how the surface is ended"], "slab": "The slab was cut from the bulk crystal, with two sheets of tetrahedra. Its lowest layers are held at the bulk's places, and their cut bonds are capped with H. Its top was annealed with the learned potential PET-MAD-S 1.6, and r²SCAN+rVV10 then chose among several forms. Here its cell has 56 O, 32 Si, 8 H, 8 F, Al and 3 Cl in all, on 1.63 nm², which makes 0.61 of the added species per nm².", "definition": "A binding energy is the energy that takes one electron out of that atom's core shell, with the other electrons relaxed and the nuclei held, as in the main line of an X-ray photoelectron spectrum (XPS). It counts from the clean face's vacuum level, with the substrate's own lines held where they are on the clean face, as spectra are aligned in practice. A measured spectrum counts from the sample's Fermi level, and so lies several eV lower, so it's the distances between the lines here, the substrate's included, that compare with one. A shift is this line less the other, so that a positive one is a higher binding energy. Its initial-state part is the change in the depth of the shell's Kohn–Sham level without a hole, and its final-state part is the rest, which is negative where the hole is better screened. Satellites, multiplets and vibrations are left out.", "method": "Plane-wave PAW DFT in VASP 6.6.1, in r²SCAN, HSE06 and PBEsol, all on that one structure, with a cutoff of 450 eV, real-space projectors, Gaussian smearing of 0.05 eV, the Γ point, and the Coulomb kernel cut off across the vacuum. The PAW files are O, Si_GW, H, F, Al_GW and Cl_GW. Each energy is the difference of two self-consistent total energies, with and without the hole (ΔSCF). The hole is spherical and has no spin, and the rest of the core is frozen. The runs have no spin. The electron leaves the slab. Our own classical correction turns the thin slab, with a hole in every cell, into a thick solid with one hole. It treats the hole as a charge in a layered dielectric (after Komsa and Pasquarello, Phys. Rev. Lett. 110, 095505, 2013), whose permittivity is the slab's own answer to a field in r²SCAN. With a hole the bands' fillings are held, with few or no empty bands, so VASP's warnings of too few bands and of their order are expected. The energy is minimised until a step gains under 3 meV, or for at most 16 steps (twice, if those still gain over 30), in PBEsol from the ground state's orbitals, and then in each other functional from the last one's. That aims at the state which grows out of the ground state, though where the hole pulls an empty level down, electrons can drift into it. Charges are Bader's, from critic2, and count the hole's own. They're only a rough guide to a shift, since a hole makes its atom's basin swell, and the border between two atoms of one element moves easily. So a species' gain of Bader electrons overstates what the hole draws from the slab, most of all where its atom is bonded to the surface. A bond here is a distance within about 0.4 Å of the sum of two covalent radii.", "scale": "The calculation gives only differences, so each functional is made to match one measured line of each element, which no shift depends on: Al 2p3/2 at 72.7 eV from the Fermi level in aluminium (as given by Preobrajenski et al., 2021), with HSE06 made to match r²SCAN on AlCl3 gas instead; Cl 2p3/2 at 207.39 eV in HCl gas (as given by Beach, 1985); F 1s at 694.31 eV in HF gas (as given by Beach, 1985); O 1s at 539.9 eV in H2O gas (as given by Ozaki et al., 2016); Si 2p3/2 at 107.1 eV in SiH4 gas (our estimate from the 107.3 eV that Ozaki et al., 2016 give for Si 2p, which we take for the doublet's centre). ", "known_errors": "Our lab check was on OH, water and small molecules on oxides, half of them on TiO₂. r²SCAN missed 14 measured shifts between two lines of one element in one sample by 0.30 eV on average, or 11% of their mean size (HSE06 by 0.31 eV and PBEsol by 0.29 eV), and by 1.1 at most, and had the right sign in 14 of the 14 of 0.2 eV or more. It missed 4 distances between lines of unlike elements by 0.34 eV on average, or 0.16% (HSE06 by 0.26 eV and PBEsol by 0.53 eV), and by 0.5 at most. That met our own marks. It had no case like this one, with such a species on this sort of substrate, so these values' errors may be larger. The scale of Al is set in a metallic crystal, and carries over to other materials less well. On such scales r²SCAN's binding energies of gases were off from measurements by -0.1 to +0.1 eV for Sn, -1.2 to -0.3 eV for Ti, -1.1 to -0.3 eV for Cr, +0.3 to +0.4 eV for Fe and +0.2 to +0.9 eV for Co (at most 0.3%), and no other element was tested. A distance between such a line and another element's has that error too, and shifts between like compounds should be surer. On the molecules by which we chose the PAW files, r²SCAN's shifts differed on average from those of all-electron PySCF, whose whole core relaxes, by 0.15 eV for Al (6%; 6 molecules; 0.09 eV in the final-state part alone), 0.09 eV for Cl (3%; 7 molecules; 0.03 eV in the final-state part alone), 0.03 eV for F (3%; 8 molecules; 0.01 eV in the final-state part alone), 0.03 eV for O (2%; 8 molecules; 0.05 eV in the final-state part alone) and 0.18 eV for Si (7%; 6 molecules; 0.11 eV in the final-state part alone). In tests on a few insulators and semiconductors, a line moved by 0.03 eV on average and 0.16 at most with the holes twice as far apart, at the same coverage (21 holes, in PBEsol); by 0.03 eV on average and 0.10 at most with a thicker slab (9 holes, in PBEsol); by 0.01 eV on average and 0.08 at most with a finer k-mesh (15 holes, in PBEsol); by 0.03 eV on average and 0.13 at most with a cutoff of 600 eV and exact projectors (9 holes, in r²SCAN). Between our thin slabs of one compound, the distance of the substrate's own lines from each other varies by up to about 0.4 eV (0.7 in SrTiO₃). No shift of a surface species from a free molecule was checked against measurements, and such a one also has the error of the face's vacuum level. The lines are for this coverage, and include the field of the species in the other cells. In three PBEsol tests outside metals, a quarter of the coverage moved a line by 0.14 to 0.37 eV, or 14 to 27% of the species' change to the vacuum level. A line also depends on its structure: bonds 0.02 Å shorter moved one molecule's Hf 4f by 0.22 eV.", "substrate": {"about": "Its own lines are of a hole on one atom near the clean slab's middle, which is only 4 Å under its outermost atoms, moved by their initial-state shifts to the mean of that element's atoms there.", "binding_energy_eV": {"Si 2p3/2": {"r²SCAN": 109.78, "HSE06": 109.84, "PBEsol": 109.51}, "O 1s": {"r²SCAN": 538.98, "HSE06": 538.97, "PBEsol": 538.93}}, "electronic_permittivity_in_the_slab's_middle_in_r²SCAN": 2.2, "change_of_the_vacuum_level_from_the_clean_face's_in_r²SCAN_eV": 0.46}, "lines": [{"line": "Al 2p3/2", "atom": "Al1", "which_is": "Al in AlCl3, bonded to 3 Cl, and to F of the surface", "atoms_like_it_with_itself": 1, "bond_lengths_ang": {"Cl": [2.08, 2.09, 2.1], "surface F": [1.98]}, "height_over_the_clean_face's_outermost_heavy_atom_ang": 1.4, "binding_energy_eV": {"r²SCAN": 81.56, "HSE06": 81.54, "PBEsol": 81.26}, "shifts": [{"from": "free AlCl3's Al bonded to 3 Cl", "eV": {"r²SCAN": -1.08, "HSE06": -1.1, "PBEsol": -1.15}, "initial-state_part_in_r²SCAN_eV": -0.45, "final-state_part_in_r²SCAN_eV": -0.63}], "in_r²SCAN": {"bader_charge_without_and_with_the_hole_e": [2.4, 2.61], "species'_gain_of_bader_electrons_with_the_hole": 0.08, "correction_for_the_hole's_images_already_included_eV": 2.23}}, {"line": "Cl 2p3/2", "atom": "Cl2", "which_is": "Cl in AlCl3, bonded to Al", "atoms_like_it_with_itself": 3, "bond_lengths_ang": {"Al": [2.09]}, "height_over_the_clean_face's_outermost_heavy_atom_ang": 1.4, "binding_energy_eV": {"r²SCAN": 205.14, "HSE06": 205.13, "PBEsol": 205.12}, "shifts": [{"from": "free AlCl3's Cl bonded to Al", "eV": {"r²SCAN": -1.29, "HSE06": -1.29, "PBEsol": -1.32}, "initial-state_part_in_r²SCAN_eV": -0.65, "final-state_part_in_r²SCAN_eV": -0.64}], "in_r²SCAN": {"bader_charge_without_and_with_the_hole_e": [-0.79, 0.04], "species'_gain_of_bader_electrons_with_the_hole": 0.05, "range_of_the_like_atoms'_initial-state_shifts_from_this_one_eV": [-0.08, 0.16], "correction_for_the_hole's_images_already_included_eV": 2.23}}, {"line": "F 1s", "atom": "F3", "which_is": "surface F bonded to Si, and to Al of the species", "atoms_like_it_with_itself": 1, "bond_lengths_ang": {"Si": [1.64], "species Al": [1.98]}, "height_over_the_clean_face's_outermost_heavy_atom_ang": -0.4, "binding_energy_eV": {"r²SCAN": 694.76, "HSE06": 694.69, "PBEsol": 694.54}, "in_r²SCAN": {"bader_charge_without_and_with_the_hole_e": [-0.89, -0.09], "correction_for_the_hole's_images_already_included_eV": 2.07}}], "agreement_of_the_functionals": {"shifts_whose_sign_they_agree_on": 2, "shifts_whose_sign_they_disagree_on": 0, "their_mean_span": "0.05 eV, or 5% of the shifts' mean size"}, "clean_face's_top_atoms'_binding_energies_in_r²SCAN_eV": ["F bonded to Si, 0.0 Å deep: 693.33", "F bonded to Si, 0.5 Å deep: 693.37"], "structure": {"about": "In Å, with z along the outward normal. The atoms with lines are numbered, and the rest of the species and the slab's nearest atoms follow.", "cell_ang": [[12.857, 0.0, 0.0], [-2.052, 12.692, 0.0], [0.0, 0.0, 21.0]], "atoms": ["Al1 0.00 0.00 0.00", "Cl2 -1.43 1.52 0.06", "F3 0.76 0.38 -1.79", "Cl -0.73 -1.92 -0.45", "Cl 1.73 0.15 1.14", "Si 0.70 -0.21 -3.32", "O 1.34 0.95 -4.21", "O 1.59 -1.53 -3.32", "O -0.81 -0.52 -3.69", "F -2.99 3.64 -1.85", "O 0.51 -3.91 -2.77", "Si 2.07 2.40 -4.24", "O -2.12 1.69 -3.35", "O 3.29 2.43 -3.19", "F -1.05 -5.38 -1.34"]}, "run_times": ["the ground state of a slab in VASP, in PBEsol and then r²SCAN and then HSE06, with its answer to a field (108 atoms): 1,148 s on 16 vCPUs (AMD EPYC).", "a core hole of a slab in VASP, in PBEsol and then r²SCAN and then HSE06, 3 runs (108 atoms): 554 to 632 s each on 16 vCPUs (AMD EPYC, Intel Xeon)."]}